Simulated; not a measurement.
{"formula": "TlBr", "space_group": "Pm-3m", "property": "the electronic and static permittivities, Born charges and optical vibrations at Γ", "method": {"name": "the dielectric response, starting from the crystal as relaxed in revPBE", "program": "our DFT code", "run_in": "revPBE", "as_run": ["Our DFT code calculated the response to a field and the vibrations at Γ by perturbation theory in revPBE, for the relaxed crystal."], "by_quantity": ["birefringence: revPBE, of the electrons alone, at long wavelengths; in size", "refractive index: revPBE, of the electrons alone, at long wavelengths"], "in_general": "Perturbation theory gives the electronic permittivity and, except in most magnets, the Born charges. Where it can't take the ground state's functional, another stands in. Harmonic vibrations give the ions' part. Against measurements, r²SCAN's electronic permittivity was typically 5% off (HSE06's 2%), at worst 31% high or 66% low, and the top frequency 3%. Across 120 crystals, r²SCAN's static permittivity was typically 4% off below 20, and 21% above. Our DFT code gives the electrons' response and force constants. A repeat uses VASP. Our own scripts take slopes where runs give only forces or Berry phases, impose symmetry and sum rules, find the modes, and apply Gonze and Lee's formulas."}, "notes": ["Our DFT code calculated the response to a field and the vibrations at Γ by perturbation theory in revPBE, for the relaxed crystal."], "caution": "Some of these results are doubtful; see the notes after them.", "structure": {"cell": {"a": 4.159}, "sites": [["Tl", "1a", 0, 0, 0], ["Br", "1b", 0.5, 0.5, 0.5]], "relaxed_in": "revPBE", "starting_structure": "a measured one from the Crystallography Open Database"}, "values": {"electronic_permittivity": 5.13, "static_permittivity": null, "refractive_index": 2.265, "birefringence": 0, "lowest_optical_vibration_at_Γ_in_cm⁻¹": -25, "highest_vibration_at_Γ_without_the_longitudinal_shift_in_cm⁻¹": -25, "highest_vibration_at_Γ_with_the_longitudinal_shift_in_cm⁻¹": 92}, "notes_on_the_results": {"notes": ["Electronic permittivity ε∞, with the ions held: 5.13. Well below the gap and above the vibrations, the mean gives a refractive index of 2.265.", "Born charges in e, as means over directions: Tl +1.98, Br −1.98.", "The static permittivity is too unsure to count as a result. A vibration at Γ is imaginary, at 25i cm⁻¹, so in revPBE the crystal would distort, unless zero-point motion or heat holds it. The ions' response holds only at a minimum. Moving the atoms along the vibration at 25i cm⁻¹ would lower the space group to P4mm, R3m or Amm2, or further, depending on how its components are combined. From the electrons and the real vibrations alone, the static permittivity would be 5.13.", "Optical vibrations at Γ, without the longitudinal shift, in cm⁻¹: 25i* (×3). Those marked * are infrared-active. With the field that a long polar wave brings, the highest frequency in any direction is 92 cm⁻¹."], "on_the_method": {"caveats": ["The static permittivity is too unsure to count as a result. A vibration at Γ is imaginary, at 25i cm⁻¹, so in revPBE the crystal would distort, unless zero-point motion or heat holds it."]}}, "run_times": {"this_calculation": ["Our DFT code, revPBE DFPT Γ-point phonons, permittivity and Born charges with their ground state (2 atoms, 256 k-points, 256-point k-mesh for the field's response in a reduced basis): 15 s on 4 vCPUs (Intel Xeon)."]}}